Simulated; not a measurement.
{"formula": "SiO2", "space_group": "Cc", "property": "point defect", "of": {"defect": "interstitial O"}, "method": {"name": "r²SCAN supercell at one k-point, searched from several starting structures in PBEsol, corrected for its size, and set against HSE06's band edges", "program": "VASP 6.6.1, with our DFT code for the band edges and the permittivity, and pydefect 0.10.1 for the correction"}, "notes": ["Charges from +2 to −2 were calculated, in a supercell of 48 atoms whose images lie 9.6 Å apart. There, at one mean-value k-point, away from Γ, VASP relaxed 19 defect structures with PBEsol, and then, with r²SCAN, the best at each charge that the defect held. A relaxation stops, often at its first step in the second functional, once it is predicted to gain under 4 meV more in the first or 8 meV in the second, and that gain is counted. One that runs out of steps may have up to 50 meV left. The size correction (after Kumagai and Oba) uses a static permittivity of 3.7 to 3.9 by axis.", "Each charge's spin was chosen at a k-point that splits degenerate levels, and in PBEsol unless another came close there, so a higher one may be the true one. Only its likeliest places were calculated, so a lower one may have been missed. Only the nearest neighbours are listed, so longer bonds may be left out.", "The remaining notes are on the crystal's structure and ground state.", "The gap in r²SCAN is typically 20 to 30% too narrow, by our tests."], "caution": "Some of these results are doubtful; see the notes after them.", "values": {"stable_charges": null, "transition_levels": null, "formation_energy_with_fermi_level_at_valence_band_top_eV": null, "formation_energy_with_fermi_level_in_mid_gap_eV": null}, "structure": {"cell": {"a": 5.053, "b": 8.613, "c": 8.282, "beta": 91.94}, "sites": [["Si", "4a", 0, 0.1262, 0], ["Si", "4a", 0.0026, 0.2096, 0.6257], ["O", "4a", 0.2995, 0.1562, 0.0661], ["O", "4a", 0.301, 0.2705, 0.6041], ["O", "4a", 0.4402, 0.4433, 0.0183], ["O", "4a", 0.4624, 0.328, 0.313]], "relaxed_in": "r²SCAN", "starting_structure": "a calculated one from the Materials Project"}, "ground_state": {"method": "r²SCAN", "program": "our DFT code", "energy_above_hull_meV_per_atom": 8, "magnetic_order": "none"}, "notes_on_the_results": {"notes": ["The band edges are HSE06's, by our DFT code, 7.5 eV apart. Aligned by the mean electrostatic potential, HSE06's valence-band top lies 0.88 eV below r²SCAN's, and its conduction-band bottom 0.27 eV above r²SCAN's, whose gap is 6.35 eV with the supercell's settings. Unless it is said below, a deep level stays put while those edges move, so its depth changes by that edge's shift.", "The defect's levels aren't settled, since at a charge of +2 the whole cell rearranged. Started from the same rearrangement, the perfect supercell gains nothing that matters in PBEsol, so the rearrangement is the defect's own, and reaches too far for this cell.", "The study goes on without counting those runs of the defect, so none of the numbers below is settled. As the Fermi level rises through the gap, the defect's charge goes from +1 to 0, then −1, then −2. (+1/0) lies 0.89 eV above the valence-band top and 6.60 eV below the conduction-band bottom. (0/−1) lies 3.88 eV above the valence-band top and 3.61 eV below the conduction-band bottom. (−1/−2) lies 4.79 eV above the valence-band top and 2.71 eV below the conduction-band bottom.", "At a charge of −2, it has 2 Si at 1.72 Å, and one O atom has moved 0.9 Å away from it. At a charge of −1, with one unpaired electron and 95% of the atoms' spin on two O, it has 2 Si at 1.72 to 1.82 Å and 1 O at 1.99 Å, and one O atom has moved 1.0 Å away from it. At a charge of 0, it has 1 O at 1.50 Å and 1 Si at 1.66 Å, and one O atom has moved 0.9 Å away from it. At a charge of +1, with one unpaired electron and 76% of the atoms' spin on one O, it has 1 O at 1.39 Å.", "Formation energy, not settled: 3.18 eV with the Fermi level in mid-gap (2.29 eV at the valence-band top and −3.14 eV at the conduction-band bottom), under the conditions of growth that favour the defect most, with a chemical potential, counted from the element at 0 K, of −1.10 eV for O, in equilibrium with O₂ gas at 1000 K and 1 bar. Under the conditions that favour it least, it costs 3.42 eV more. Where the energy is below zero, the defect would form until it had moved the Fermi level.", "At a charge of −1 the defect can capture a hole from the valence-band top, which frees 3.88 eV. Its luminescence isn't settled, since its levels aren't, so these numbers are only for information. The atoms then move, by 7.9 amu^½ Å in mass-weighted distance, and give 2.77 eV to phonons, so the emission peaks at 1.12 eV. Of that relaxation, 0.39 eV is the correction for the cell's size, mostly for the ions' polarisation beyond it. The motion and its forces are only those within the cell. By the forces that set off that motion, the phonons' mean energy is 34 meV, and so the Huang–Rhys factor is 80. That makes the band 0.73 eV wide at half its height in the cold, and 0.95 eV at 300 K. The two states' parabolas cross 0.11 eV up, which is the classical barrier to capture without light. Any error in HSE06's gap passes into these energies.", "At a charge of +2, +1, 0 and −2 at least one starting structure didn't settle, or rearranged the whole cell, and is left out.", "These further numbers aren't settled. Another state at a charge of +2 isn't counted, since the whole cell rearranged. If it is counted, then by r²SCAN's own states, at +2, +1, 0, −1 and −2, the uncounted state at a charge of +2 misses being stable by 1.18 eV.", "The remaining notes are on the crystal's structure and ground state.", "The crystal lies 8 meV per atom above another structure of this formula, a measured one (COD 9005017) in space group P3_221."], "on_the_method": {"known_error": "This sort of defect wasn't checked systematically, but donors' levels deeper than 0.1 eV were 0.4 eV from measured ones on average, and anion vacancies' 0.6 eV; formation energies were 0.5 eV off for Schottky and Frenkel pairs, nearly all in halides, and a like calculation of neutral oxygen vacancies was 0.8 eV off."}}, "run_times": {"this_property": ["Our DFT code, r²SCAN single point (12 atoms, 48 k-points): 7 s on 4 vCPUs (AMD EPYC).", "Our DFT code, HSE06 single point with band energies (12 atoms, 30 k-points, bands at 1 k-point): 33 s on 16 vCPUs (AMD EPYC).", "Our DFT code, r²SCAN single point with band energies (12 atoms, 108 k-points, bands at 4 k-points): 13 s on 4 vCPUs (AMD EPYC).", "Our DFT code, r²SCAN DFPT Γ-point phonons, permittivity and Born charges with their ground state (12 atoms, 48 k-points, further k-points of its own for the field's response): 19 s on 16 vCPUs (AMD EPYC).", "pydefect, finite-size charge corrections, 19 runs: 2 to 4 s each on 4 vCPUs, summing to 48 s.", "Its runs, timed or not, include those on the perfect crystal, and any on an element, but not those behind its hull of competing phases."]}}